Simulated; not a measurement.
{"formula": "Fr4TlF5", "space_group": "I4", "property": "spin–orbit splittings at the band edges", "method": {"name": "r²SCAN with spin–orbit coupling", "program": "dft", "known_error": "In our tests on 11 semiconductors with no atom heavier than tellurium, r²SCAN's split-off energies were typically 5% under the measured ones (in Carrier and Wei, arXiv:cond-mat/0403409), while its gaps are usually too narrow, and its spin splittings have had only one test against measurement (Sakano et al., arXiv:1205.3005)."}, "notes": ["The bands, and so the gap, were made self-consistent with spin–orbit coupling, with no atom moved.", "Coordinates of k are in the reciprocal axes of the conventional cell.", "The remaining notes are on the crystal's structure and ground state.", "Nearly all the compounds of Fr from which the hull is built are copies of like elements' compounds, so a missing competing phase is likelier than usual.", "Without spin–orbit coupling, the gap in r²SCAN of a halide of Tl or Pb is typically about 10% too narrow.", "With spin–orbit coupling a gap in r²SCAN is usually too narrow, so it needn't be nearer the real one than the gap without."], "structure": {"cell": {"a": 9.475, "c": 6.174}, "sites": [["Fr", "8c", 0.0995, 0.2964, 0], ["Tl", "2a", 0, 0, 0.5155], ["F", "2a", 0, 0, 0.1322], ["F", "8c", 0.0925, 0.2843, 0.4976]], "relaxed_in": "r²SCAN", "starting_structure": "a guess, made by putting other elements into another crystal's structure, with its cell estimated from like compounds, by learned potentials and a fit to DFT's volumes"}, "values": {"r²SCAN_gap_without_the_coupling_eV": 4.96, "r²SCAN_gap_with_the_coupling_eV": 4.75, "valence_top_at": "zone-boundary point k = (0.5, 0.5, 0.5)", "conduction_bottom_at": "near k = (0.01, 0, 0.39)", "valence_spin_splitting_meV": 0, "conduction_spin_splitting_meV": 67}, "ground_state": {"method": "r²SCAN", "program": "dft", "energy_above_hull_meV_per_atom": 13, "magnetic_order": "none"}, "notes_on_the_results": {"notes": ["Without the coupling, neither edge is a threefold level that lies clear of the other bands, so no split-off energy is given.", "Spins at the valence edge: the band's two branches lie within 1 meV of each other. The edge is a valley away from the k-points at which time reversal makes them meet, so it has no linear coefficient.", "Spins at the conduction edge: the band's two branches lie 67 meV apart. The edge is a valley away from the k-points at which time reversal makes them meet, so it has no linear coefficient. Of such points the band comes nearest to the edge at the zone-boundary point k = (0.5, 0.5, 0), 29 meV higher, near which its branches part by 2αk, with α of 0.11 eV Å roughly along [0 1 0], 0.07 along [0 0 1], and next to nothing at right angles to both."]}, "run_times": {"this_property": ["r²SCAN+SOC single point with band energies (10 atoms, 32 k-points, with a search for the band edges over many further k-points): 5.0 min on 16 vCPUs (Intel Xeon)."]}}